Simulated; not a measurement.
{"material": "amorphous SiO₂/largely crystalline HfO₂ with an oxide layer of 75% B and 25% Lu", "family": "dipole layers between amorphous silica and largely crystalline hafnia", "design": {"dopant": "Lu", "codopant": "B", "share": 75}, "added_cations_1e14_per_cm2": {"B": 5.44, "Lu": 1.81}, "method": "Learned potentials made this structure. NEP89 quenched the two films, and PET-MAD relaxed them, and then, with every mass set to 25 u, melted the middle of the stack at 5000 K, held it at 3200 K for 4.5 ps, cooled it to 1400 K in 9 ps and then to 100 K, and relaxed it. r²SCAN at 500 eV (PAW, Γ point, dipole correction) then relaxed it for up to 12 steps, towards 0.12 eV/Å. Atoms tagged 0 stayed where the potentials put them, and those tagged 2 moved as one body. The undoped stacks' and crystalline oxides' values were calculated beforehand in the DFT code, with the same PAW files. A threshold shift is the vacuum step of a blank, which is the same stack with a layer of HfO₂, less this stack's.", "check_against_measurements": "This method missed its check: for six elements, differences between mean shifts were 0.32 V off, where 0.25 was allowed and predicting no change gives 0.44. That supports a large change's direction, and not its size. The other quantities are unchecked. No measured shift was compared for B. No measured shift was compared for Lu.", "limits": "There is no silicon channel, gate metal or fixed charge, and the layer was put at the interface by hand. The potentials have no explicit long-range electrostatics. PET-MAD's energies favour large dipoles more than r²SCAN's do, so it probably exaggerates differences between layers. The slab's free faces can set its gap. The melt's height is fixed by an assumed volume for each oxide, which the added thickness mostly repeats.", "note": "This is one small glass. Its step scatters from glass to glass by 0.6 to 1.2 V, depending on the layer, so only the mean of many is a prediction. A state's shares are as the DFT code divides it among the atoms, and another division would give other shares.", "zero_of_the_shifts": "The blank only adds HfO₂ to HfO₂, which should shift nothing, yet its vacuum step lies 0.26 ± 0.05 V from that of the stack with no layer, for an unknown cause. So the zero of these shifts is unsure by about that much, and those from the blank were mostly more negative than the measured ones. This layer's mean shift is negative from the blank and positive from the stack with no layer, so the calculation doesn't show which way it moves a threshold.", "threshold_shift_of_all_cells_V": {"mean": -0.133, "standard_error": 0.079, "cells": 128, "mean_from_the_stack_with_no_layer": 0.132}, "r2SCAN": {"vacuum_step_hafnia_less_silica_eV": -2.128, "slab_gap_eV": 3.289, "highest_filled_state_shares": {"O": 0.95, "Si": 0.0, "Hf": 0.05, "B": 0.0, "Lu": 0.0}, "lowest_empty_state_shares": {"O": 0.47, "Si": 0.0, "Hf": 0.53, "B": 0.0, "Lu": 0.0}, "threshold_shift_V": 0.453, "largest_force_left_eV_per_angstrom": 0.072, "dopants": {"B": {"effective_coordination_number": 2.95, "oxygen_bond_angstrom": 1.366, "share_of_its_oxygens_on_Si": 0.2, "share_of_its_oxygens_on_Hf": 0.47}, "Lu": {"effective_coordination_number": 5.2, "oxygen_bond_angstrom": 2.203, "share_of_its_oxygens_on_Si": 0.08, "share_of_its_oxygens_on_Hf": 0.75}}, "Si_O_Si_bridges": 45, "oxygens_on_one_Si": 6, "O_O_bonds": 0}, "structure_from_the_learned_potentials": {"cell_angstrom": [10.5, 10.5, 29.0], "elements": "O O O Si O O O Si Si Si O O O O Si O O O O O O O O O O Si Si O O O Si Si O Si O O Si O O O Si Si Si O Si O O Si O O O O O O O O Si O Si O O Si Si O Si O Si Si O Si O O O Hf O O Hf O O Hf O O O Hf O O Hf Hf Hf O O Hf Hf O O O Hf Hf O O O O O O O Hf O Hf Hf Hf O O O O O O O Hf O O Hf O O Hf O Hf O O O Hf Hf O Hf O O O O O O O O Hf Hf O B O O O O Lu B B B Lu O O O B O O B O O O", "tags": "10011101101011011000001010011010111000100000101001110010001011000011011122122111111212222111221121222212211112121222111122112111111121211222212111111111111111111111", "positions_angstrom": [[6.284, 8.844, 17.549], [8.244, 7.063, 5.216], [1.873, 1.411, 7.035], [3.458, 3.854, 12.231], [5.222, 6.374, 10.963], [2.579, 6.224, 10.135], [1.326, 9.439, 7.304], [6.759, 5.764, 10.94], [9.867, 2.698, 9.66], [7.905, 9.722, 8.512], [9.11, 8.132, 13.654], [9.821, 8.393, 6.494], [4.748, 10.096, 11.176], [2.097, 3.034, 12.393], [4.308, 3.884, 6.424], [2.277, 0.347, 11.897], [6.088, 2.83, 9.521], [9.495, 9.501, 8.841], [7.973, 9.884, 5.301], [5.726, 4.216, 5.701], [7.394, 2.097, 5.568], [3.8, 10.243, 7.53], [0.163, 1.442, 13.047], [7.485, 3.846, 7.618], [7.308, 5.775, 9.403], [7.238, 3.66, 6.005], [0.405, 1.994, 6.785], [0.622, 2.158, 10.528], [7.073, 9.359, 12.364], [1.698, 5.361, 7.771], [7.661, 7.945, 12.927], [2.68, 9.256, 8.152], [3.969, 3.774, 10.689], [3.185, 9.684, 11.181], [8.512, 2.18, 10.371], [7.784, 0.582, 7.631], [1.443, 4.853, 6.241], [3.001, 4.612, 5.73], [4.502, 3.077, 13.205], [8.394, 4.509, 5.226], [8.338, 4.94, 8.476], [3.43, 1.327, 7.425], [1.965, 6.646, 8.71], [0.536, 7.417, 8.767], [6.351, 10.304, 11.256], [4.382, 4.26, 8.028], [9.509, 4.283, 9.43], [0.031, 8.687, 7.897], [7.431, 8.528, 7.473], [2.501, 9.615, 9.714], [5.889, 1.167, 14.39], [0.715, 10.199, 15.064], [0.649, 3.451, 6.148], [0.347, 5.81, 5.437], [7.001, 9.871, 9.824], [4.195, 2.248, 6.337], [9.213, 5.822, 5.752], [9.158, 5.789, 7.379], [4.565, 2.06, 14.454], [9.852, 1.128, 5.904], [6.537, 1.378, 11.646], [1.286, 1.696, 11.956], [8.248, 0.815, 6.077], [3.086, 7.684, 8.092], [8.273, 8.459, 6.058], [10.147, 2.132, 8.18], [3.623, 6.588, 11.338], [4.557, 3.248, 9.298], [3.798, 1.894, 8.897], [7.039, 2.685, 10.815], [3.23, 8.133, 11.794], [7.693, 6.804, 11.767], [9.142, 1.034, 21.508], [5.218, 9.87, 22.209], [9.53, 5.139, 15.68], [3.944, 2.728, 23.406], [5.418, 6.191, 21.896], [2.441, 0.211, 17.545], [2.436, 5.647, 19.25], [4.154, 4.42, 19.33], [9.92, 8.157, 16.91], [8.064, 6.83, 18.48], [9.34, 3.652, 18.564], [2.838, 7.753, 23.153], [8.25, 1.008, 14.469], [1.05, 4.404, 21.713], [5.312, 2.658, 21.866], [7.772, 0.991, 23.044], [0.38, 6.4, 21.696], [6.969, 9.986, 15.667], [0.496, 2.345, 19.942], [9.522, 1.475, 18.762], [2.598, 4.407, 23.016], [3.399, 9.708, 23.601], [8.935, 3.895, 21.221], [7.403, 6.485, 20.983], [10.479, 2.602, 21.973], [3.516, 1.156, 18.934], [6.017, 8.139, 22.698], [6.866, 5.978, 23.394], [3.804, 4.311, 21.37], [6.332, 4.376, 21.489], [10.248, 5.872, 19.724], [8.732, 9.512, 23.006], [1.143, 8.348, 22.243], [10.48, 8.387, 15.1], [3.992, 7.458, 17.672], [2.76, 10.012, 15.773], [8.198, 5.077, 19.663], [7.993, 7.612, 22.568], [5.079, 1.027, 17.777], [9.14, 2.661, 23.526], [4.828, 3.035, 15.796], [1.467, 2.737, 23.578], [1.568, 6.162, 23.457], [1.122, 0.745, 22.038], [6.675, 9.152, 20.557], [9.864, 7.924, 18.858], [9.967, 1.141, 16.982], [2.649, 3.064, 18.769], [10.229, 9.841, 21.445], [3.871, 7.781, 21.495], [6.136, 6.356, 16.058], [6.269, 10.224, 19.054], [6.155, 0.048, 23.784], [6.063, 6.726, 17.936], [9.515, 7.92, 21.041], [5.018, 2.611, 19.726], [9.791, 9.941, 19.438], [3.293, 7.822, 19.463], [0.882, 4.194, 19.009], [4.211, 9.744, 19.564], [7.904, 4.304, 22.891], [4.335, 4.752, 17.303], [6.435, 0.93, 21.48], [1.34, 8.081, 19.346], [4.948, 6.36, 19.756], [6.665, 2.743, 23.374], [9.296, 6.037, 22.904], [3.821, 0.932, 21.53], [4.023, 6.019, 23.415], [10.093, 1.452, 14.957], [2.697, 1.127, 23.177], [7.791, 3.498, 16.0], [7.035, 0.559, 14.793], [0.381, 3.212, 15.434], [0.935, 4.882, 17.058], [3.331, 4.849, 15.193], [6.954, 4.2, 11.486], [2.617, 6.24, 16.563], [6.743, 6.378, 14.838], [5.893, 9.393, 16.265], [8.264, 4.598, 15.409], [6.456, 2.798, 17.459], [7.565, 5.36, 14.48], [7.532, 1.287, 18.651], [3.272, 1.138, 14.742], [0.098, 4.353, 16.048], [6.558, 7.457, 14.032], [6.518, 4.664, 18.592], [4.142, 4.222, 16.022], [1.918, 7.937, 15.429], [3.324, 5.464, 12.488], [4.641, 9.342, 15.81]]}, "structure_after_r2SCAN": {"cell_angstrom": [10.5, 10.5, 29.0], "elements": "O O O Si O O O Si Si Si O O O O Si O O O O O O O O O O Si Si O O O Si Si O Si O O Si O O O Si Si Si O Si O O Si O O O O O O O O Si O Si O O Si Si O Si O Si Si O Si O O O Hf O O Hf O O Hf O O O Hf O O Hf Hf Hf O O Hf Hf O O O Hf Hf O O O O O O O Hf O Hf Hf Hf O O O O O O O Hf O O Hf O O Hf O Hf O O O Hf Hf O Hf O O O O O O O O Hf Hf O B O O O O Lu B B B Lu O O O B O O B O O O", "tags": "10011101101011011000001010011010111000100000101001110010001011000011011122122111111212222111221121222212211112121222111122112111111121211222212111111111111111111111", "positions_angstrom": [[5.848, 8.998, 17.685], [8.244, 7.063, 5.216], [1.873, 1.411, 7.035], [3.416, 3.88, 12.218], [5.198, 6.372, 10.926], [2.56, 6.224, 10.14], [1.326, 9.439, 7.304], [6.732, 5.761, 10.932], [9.844, 2.692, 9.653], [7.905, 9.722, 8.512], [8.871, 8.164, 13.731], [9.821, 8.393, 6.494], [4.687, 10.184, 11.111], [2.051, 3.062, 12.357], [4.308, 3.884, 6.424], [2.213, 0.35, 11.913], [6.082, 2.824, 9.514], [9.495, 9.501, 8.841], [7.973, 9.884, 5.301], [5.726, 4.216, 5.701], [7.394, 2.097, 5.568], [3.8, 10.243, 7.53], [0.103, 1.522, 13.081], [7.485, 3.846, 7.618], [7.319, 5.783, 9.411], [7.238, 3.66, 6.005], [0.405, 1.994, 6.785], [0.578, 2.138, 10.538], [6.922, 9.362, 12.353], [1.698, 5.361, 7.771], [7.468, 7.952, 12.939], [2.68, 9.256, 8.152], [3.974, 3.769, 10.698], [3.145, 9.717, 11.164], [8.487, 2.181, 10.369], [7.784, 0.582, 7.631], [1.443, 4.853, 6.241], [3.001, 4.612, 5.73], [4.403, 3.126, 13.267], [8.394, 4.509, 5.226], [8.338, 4.94, 8.476], [3.43, 1.327, 7.425], [1.965, 6.646, 8.71], [0.536, 7.417, 8.767], [6.293, 10.336, 11.226], [4.382, 4.26, 8.028], [9.499, 4.28, 9.436], [0.031, 8.687, 7.897], [7.431, 8.528, 7.473], [2.458, 9.632, 9.706], [5.721, 1.35, 14.641], [0.456, 10.411, 15.17], [0.649, 3.451, 6.148], [0.347, 5.81, 5.437], [6.992, 9.888, 9.822], [4.195, 2.248, 6.337], [9.213, 5.822, 5.752], [9.158, 5.789, 7.379], [4.348, 2.166, 14.558], [9.852, 1.128, 5.904], [6.515, 1.393, 11.664], [1.235, 1.712, 11.971], [8.248, 0.815, 6.077], [3.086, 7.684, 8.092], [8.273, 8.459, 6.058], [10.147, 2.132, 8.18], [3.615, 6.609, 11.323], [4.551, 3.247, 9.297], [3.798, 1.894, 8.897], [7.019, 2.689, 10.815], [3.248, 8.163, 11.761], [7.621, 6.797, 11.809], [8.531, 1.207, 21.545], [4.607, 10.043, 22.246], [8.819, 5.25, 15.91], [3.334, 2.901, 23.443], [4.806, 6.364, 21.933], [2.083, 0.244, 17.627], [1.905, 5.797, 19.139], [3.602, 4.587, 19.365], [9.531, 8.344, 16.964], [7.561, 7.021, 18.534], [8.822, 3.817, 18.615], [2.227, 7.926, 23.19], [8.068, 0.923, 14.526], [0.439, 4.577, 21.75], [4.7, 2.831, 21.903], [7.161, 1.164, 23.081], [-0.231, 6.573, 21.733], [6.694, 10.026, 15.786], [-0.035, 2.514, 19.989], [9.088, 1.65, 18.723], [1.987, 4.58, 23.052], [2.788, 9.881, 23.638], [8.351, 4.078, 21.269], [6.824, 6.616, 21.026], [9.868, 2.775, 22.01], [3.046, 1.295, 19.012], [5.406, 8.312, 22.735], [6.255, 6.151, 23.43], [3.193, 4.484, 21.407], [5.721, 4.549, 21.526], [9.737, 6.043, 19.746], [8.121, 9.685, 23.043], [0.532, 8.522, 22.28], [10.14, 8.634, 15.178], [3.498, 7.651, 17.694], [2.472, 10.113, 15.834], [7.692, 5.275, 19.688], [7.382, 7.786, 22.604], [4.625, 1.149, 17.891], [8.53, 2.834, 23.563], [4.417, 3.199, 15.881], [0.856, 2.91, 23.615], [0.957, 6.335, 23.494], [0.511, 0.918, 22.075], [6.378, 9.31, 20.678], [9.363, 8.102, 18.896], [9.757, 1.502, 16.985], [2.14, 3.195, 18.789], [9.618, 10.014, 21.482], [3.26, 7.954, 21.532], [5.758, 6.605, 16.075], [5.854, 10.365, 19.204], [5.544, 0.221, 23.821], [5.562, 6.867, 17.954], [8.942, 8.087, 21.063], [4.493, 2.792, 19.766], [9.316, 10.13, 19.452], [2.79, 8.026, 19.482], [0.353, 4.349, 19.001], [3.814, 9.898, 19.744], [7.293, 4.477, 22.928], [3.899, 4.945, 17.342], [5.824, 1.102, 21.516], [0.842, 8.239, 19.418], [4.382, 6.534, 19.791], [6.054, 2.916, 23.411], [8.685, 6.21, 22.94], [3.21, 1.104, 21.567], [3.412, 6.192, 23.452], [9.839, 1.652, 14.914], [2.086, 1.3, 23.214], [7.296, 3.424, 16.075], [6.822, 0.607, 14.934], [-0.191, 3.554, 15.216], [0.38, 5.001, 17.041], [2.888, 4.988, 15.238], [6.926, 4.203, 11.48], [2.117, 6.34, 16.649], [6.325, 6.439, 14.845], [5.569, 9.498, 16.363], [7.654, 4.58, 15.517], [5.953, 2.91, 17.588], [6.912, 5.249, 14.557], [7.107, 1.391, 18.652], [3.057, 1.227, 14.8], [-0.512, 4.551, 16.041], [6.3, 7.482, 13.978], [6.03, 4.839, 18.639], [3.714, 4.381, 16.061], [1.54, 8.088, 15.496], [3.312, 5.49, 12.475], [4.348, 9.449, 15.837]]}, "run_times": ["melt and quench of 2 cells with the learned potential PET-MAD, 64 runs (164 atoms): 1,990 to 3,538 s each on 4 vCPUs (AMD EPYC, Intel Xeon).", "r²SCAN relaxation, 128 runs (164 atoms): 103 to 1,039 s each on 16 vCPUs (AMD EPYC, Intel Xeon).", "HSE06 single point, 4 runs (164 atoms): 439 to 869 s each on 16 vCPUs (AMD EPYC, Intel Xeon)."]}